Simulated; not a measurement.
{"formula": "Sr6Ca2Mg", "space_group": "P4_2/mnm", "property": "magnetic ground state among collinear orders", "method": {"name": "r²SCAN", "program": "dft", "known_error": "On metals with no moment on V to Ni or in an f shell in our tests, it told rightly whether a magnet has a net moment or is an antiferromagnet in 4 of 7, gave moments to 7 of 18 that have no magnetic order, and made weak magnets' moments several times too large. Its competing phases and elements may have used any of our builds. Put on one zero, their energies agreed within 0.13 meV per atom in nine of ten, but about one magnetic run in fifty ended in another state."}, "notes": ["The moments are spins alone, and a site's is that within a sphere whose radius is about 0.4 of its atom's shortest bond."], "caution": "Some of these results are doubtful; see the notes after them.", "structure": {"cell": {"a": 12.012, "c": 6.114}, "sites": [["Sr", "4f", 0.3707, 0.3707, 0], ["Sr", "8i", 0.0232, 0.3188, 0], ["Ca", "4g", 0.3087, 0.6913, 0], ["Mg", "2a", 0, 0, 0]], "relaxed_in": "r²SCAN", "starting_structure": "a calculated one from the Alexandria database"}, "values": {"magnetic_order": "ferromagnetic", "kind_of_order_is_decided_in_this_method": false, "net_moment_μB_per_formula_unit": 0.34, "magnetisation_T": 0.009, "site_moments_μB": {"Mg": 0.07}, "spin_polarisation_at_fermi_level_percent": -17, "list_of_orders": [{"order": "parallel spins", "energy_meV_per_magnetic_atom": 0}, {"order": "no moments", "energy_meV_per_magnetic_atom": 14.2}]}, "ground_state": {"method": "r²SCAN", "program": "dft", "energy_above_hull_meV_per_atom": 55}, "notes_on_the_results": {"notes": ["By their coarse meshes of k-points, the list's energies can be several meV off.", "The polarisation is averaged over about 0.1 eV, and is negative since it favours the minority spin.", "The magnetic order is undecided, since no order with opposed spins was tried. The values are for parallel spins. DFT often gives a metal weak moments that the real one lacks, so this one's may not be real.", "This is the lowest state found from two collinear starts. The list's distances and energies, per Mg, are from rougher runs with fewer k-points, on the structure relaxed from parallel spins. With the two compared states relaxed and with the full k-points, the best other state lies 7.7 meV per Mg higher. Most of the moment lies outside the spheres of the atoms that count as magnetic, so these energies aren't couplings between those atoms' spins."]}}